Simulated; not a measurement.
{"formula": "Y6C4Te", "space_group": "Cmcm", "property": "Bader charges", "method": {"name": "r²SCAN, with Bader's analysis of the density", "program": "our DFT code", "known_error": "In our tests on over 100 crystals, our DFT code's and VASP's mean charges of an element differed by 0.01 e in the median, and by about 0.3 e at most, in perchlorates, where our DFT code's match a calculation with all the electrons."}, "notes": ["Sites are numbered by element in the order of the structure's list, and are given only where an element's atoms differ by 0.05 e or more.", "A Bader charge is not an oxidation state: in a salt it's usually smaller, and in an alloy it also counts how the atoms share the space.", "Our own script averages the atoms' charges, and gives any maximum of the density on a bond between two like atoms of a non-metal or metalloid to those atoms.", "Electrons between the atoms, as in an electride, count as an atom's unless the density has a maximum there.", "The values leave out spin–orbit coupling."], "structure": {"cell": {"a": 3.735, "b": 12.27, "c": 19.041}, "sites": [["Y", "4a", 0, 0, 0], ["Y", "4c", 0, 0.1488, 0.25], ["Y", "8f", 0, 0.2761, 0.576], ["Y", "8f", 0, 0.4657, 0.1452], ["C", "8f", 0, 0.0903, 0.1288], ["C", "8f", 0, 0.363, 0.042], ["Te", "4c", 0, 0.84, 0.25]], "relaxed_in": "r²SCAN", "starting_structure": "a calculated one from the Alexandria database"}, "values": {"mean_charges_e": {"Y": 1.73, "C": -2.22, "Te": -1.5}, "charges_of_unlike_sites_e": {"Y1": 1.85, "Y2": 1.58, "Y3": 1.84, "Y4": 1.63, "C1": -2.26, "C2": -2.18}, "mean_basin_volumes_Å3": {"Y": 15.7, "C": 21.5, "Te": 38.0}}, "ground_state": {"method": "r²SCAN", "program": "our DFT code", "energy_above_hull_meV_per_atom": 54, "magnetic_order": "none"}, "run_times": {"this_property": ["Our DFT code, r²SCAN single point with Bader charges (22 atoms, 216 k-points): 48 s on 16 vCPUs (Intel Xeon)."]}}